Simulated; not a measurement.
{"formula": "YCoGa4", "space_group": "Pmma", "property": "plasma frequency and Fermi velocity", "method": {"name": "r²SCAN", "program": "The DFT code and BoltzTraP2 26.3.1", "known_error": "In our tests on 28 metals, its plasma frequencies missed the measured ones by 13% in the median and were mostly too high, most of all in the magnets Fe and FeSn, at 1.7 and 2.6 times the measured."}, "notes": ["BoltzTraP2 interpolated the bands from 450 irreducible k-points. The sums over the Fermi surface are at 300 K, without spin–orbit coupling. The plasma frequency is Drude's, unscreened. All electrons are taken to have one mean free path λ, which isn't calculated. Correlations that make electrons heavier are left out.", "The remaining notes are on the crystal's structure and ground state.", "r²SCAN puts the magnetic metals Cr, Fe and Co too low in energy beside many of their compounds, so one that has been made can seem unstable, most of all where that element is among its competing phases."], "caution": "The crystal's structure or ground state is in some doubt; see the notes after the results.", "values": {"plasma_frequency_eV": 2.36, "rms_fermi_velocity_1e5_m_per_s": 3.67, "resistivity_times_mean_free_path_1e-16_ohm_m2": 38.6, "lowest_plasma_frequency_eV": 2.27, "highest_plasma_frequency_eV": 2.47, "resistivity_times_mean_free_path_along_best_axis_1e-16_ohm_m2": 31.3, "resistivity_times_mean_free_path_along_worst_axis_1e-16_ohm_m2": 46.2}, "structure": {"cell": {"a": 7.533, "b": 3.957, "c": 6.667}, "sites": [["Y", "2e", 0.25, 0, 0.3768], ["Co", "2e", 0.25, 0, 0.8087], ["Ga", "2a", 0, 0, 0], ["Ga", "2f", 0.25, 0.5, 0.0471], ["Ga", "4j", 0.0703, 0.5, 0.6837]], "relaxed_in": "r²SCAN", "starting_structure": "a calculated one from the Alexandria database"}, "ground_state": {"method": "r²SCAN", "program": "dft", "energy_above_hull_meV_per_atom": 34, "magnetic_order": "none"}, "notes_on_the_results": {"notes": ["The plasma frequency is 2.47 eV along a, 2.32 along c and 2.27 along b, with a root mean square of 2.36. On their own k-mesh, these sums have 0.26 states per eV and atom at the Fermi level.", "The resistivity times λ is 31.3 × 10⁻¹⁶ Ω m² along a, 41.5 along c and 46.2 along b, with a harmonic mean of 38.6.", "The remaining notes are on the crystal's structure and ground state.", "Another structure of this formula, one built by analogy with a form of SmCoGa₄, in space group Cmcm, lies 16 meV per atom below the crystal."]}, "run_times": {"this_property": ["r²SCAN single point with band energies, 5 runs (12 atoms, 224 k-points): from 7 s (bands at 78 k-points) to 18 s (bands at 450 k-points) on 16 vCPUs, summing to 64 s.", "BoltzTraP2, band interpolation and Boltzmann transport, 3 runs (12 atoms, 7 bands): from 3 s (78 irreducible k-points) to 5 s (450 irreducible k-points) on 4 vCPUs (Intel Xeon), summing to 12 s.", "Together these used 18 vCPU-minutes."]}}